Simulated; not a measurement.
{"formula": "Ni5Pt6Ge", "space_group": "Immm", "property": "magnetocrystalline anisotropy and orbital moments", "method": {"name": "r²SCAN with spin–orbit coupling, in the projected form, by second variation, summed by tetrahedra", "program": "dft", "known_error": "On 20 ferromagnetic metals in our tests, given their measured structures and orders, it had the measured easy direction for 16 and the anisotropy constant within a factor of two for 10, but another order can reverse its sign. r²SCAN has no unique form for spins that can tilt. On 60 random magnets with small cells, in the DFT code but with smearing, older PAW data and coarser k-meshes, the spin–orbit part in its multicollinear form, which we trust less, differed from the projected form's by a median of 21%, and had the other sign for 6. In the projected form, second variation came within 10% of self-consistent runs for 56 of the 58 of those that had both."}, "notes": ["With so heavy an element, second variation can be a third off a self-consistent result.", "The anisotropy is for 0 K, and includes the dipolar energy. We haven't tested the orbital moments against measurements.", "An element's sites are numbered as they come in the structure.", "The remaining notes are on the crystal's structure and ground state.", "r²SCAN can give a metal moments that are too large, or that the real one lacks, and can choose the wrong order."], "caution": "Some of these results are doubtful; see the notes after them.", "values": {"anisotropy_constant_MJ_per_m3": 0.17, "anisotropy_energy_meV_per_magnetic_atom": 0.034, "easy_axis": "c", "hard_axis": "b", "direction_is_clear_of_the_k_point_error": false, "spin_magnetisation_T": 0.44, "orbital_moments_μB": {"spins along c": {"Ni1": 0.035, "Ni2": 0.006, "Ni3": 0.026, "Pt1": 0.052, "Pt2": 0.086, "Ge": -0.006}, "spins along a": {"Ni1": 0.014, "Ni2": 0.017, "Ni3": 0.017, "Pt1": 0.069, "Pt2": 0.072, "Ge": -0.005}}}, "structure": {"cell": {"a": 3.896, "b": 7.084, "c": 11.635}, "sites": [["Ni", "2a", 0, 0, 0], ["Ni", "4i", 0, 0, 0.327], ["Ni", "4j", 0.5, 0, 0.1646], ["Pt", "4h", 0, 0.2497, 0.5], ["Pt", "8l", 0, 0.252, 0.1674], ["Ge", "2d", 0.5, 0, 0.5]], "relaxed_in": "r²SCAN", "starting_structure": "a calculated one from the Alexandria database"}, "ground_state": {"method": "r²SCAN", "program": "dft", "energy_above_hull_meV_per_atom": 24, "magnetic_order": "ferromagnetic"}, "notes_on_the_results": {"notes": ["Spin–orbit coupling is added to the collinear state by second variation. In r²SCAN the spin moments within atomic spheres are Ni1 1.03, Ni2 0.94, Ni3 0.95, Pt1 0.26, Pt2 0.29 μB.", "The easiest direction comes out as c. Spins along a cost 0.034 meV per magnetic atom more, and along b, the hardest, 0.893. The barrier between the first two is K = 0.17 MJ/m³, to within about 0.13 from the k-points and how they are summed. K is too near its error, so which direction is easier isn't settled.", "In meV per magnetic atom, the energy along a less that along c is made of +0.086 from spin–orbit coupling in second variation with smearing, −0.051 from removing the smearing and −0.001 from the dipolar fields between the atoms (without a sample's shape). Half the change in each element's spin–orbit energy is Ni +0.060, Pt +0.035, Ge −0.003. That splits what two elements cause together equally between them, and would add up to the first part if second order were exact. The shares leave out what removing the smearing adds, so they are at best a rough guide to which element causes the anisotropy.", "Orbital moments are means over a site's atoms, projected on orthogonalised (Löwdin) atomic orbitals, in second variation, and positive where parallel to the atom's spin.", "The anisotropy field 2|K|/M would be 0.98 T and the hardness 1.05, but no field, magnetic hardness or energy product is given as a value, since K's sign isn't settled.", "The dipolar part is summed over the spin density of the run without spin–orbit coupling. It leaves out each atom's field on itself, taking an atom to be all the points that lie nearest to it.", "In its projected form, r²SCAN sees the spin density only along the direction that is being tested, so a tilt of the spins away from that direction has no exchange field.", "By the DFT code's own check, the state without spin–orbit coupling may be unstable. No lower one was sought, and it could have another anisotropy.", "The finest k-mesh has 9,720 points. The directions' energies are summed on it by tetrahedra, which have no smearing but converge more slowly with the k-mesh. The density, the spin and orbital moments and the elements' shares have a Gaussian smearing of 0.1 eV. The PAW data and the cutoff, of 627 eV, are the defaults of the DFT code."]}, "run_times": {"this_property": ["r²SCAN single point (12 atoms, 360 k-points, spin-polarised): 69 s on 8 vCPUs (Intel Xeon).", "NumPy and SciPy, dipolar sum over the spin density: 7 s on 8 vCPUs (Intel Xeon).", "r²SCAN single point with force-theorem magnetic anisotropy, continued from the converged state, 2 runs (12 atoms, 360 k-points, spin-polarised): 8.1 min (2,880-point k-mesh for the non-self-consistent bands) and 13 min (9,720-point k-mesh for the non-self-consistent bands) on 8 vCPUs (Intel Xeon).", "Together these used 3.0 vCPU-hours."]}}